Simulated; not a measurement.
{"formula": "Ag2AuGe", "space_group": "C2/c", "property": "orbital make-up of the electronic states", "method": {"name": "r²SCAN, with Löwdin's projections of the states", "program": "our DFT code", "known_error": "In our tests on 61 crystals, our DFT code and VASP agreed within 0.05 eV on a centre and 1 point on a share nine times in ten, but another choice of orbitals often changes a share by 10 to 60% of itself, and typically moves a centre by 0.1 eV, or by 0.3 for an early metal's d and 0.7 for a metal's p."}, "notes": ["Our DFT code projects the states on free atoms' orbitals, made orthogonal by Löwdin's method, and our own script averages over energy, so counts and shares are approximate.", "A shell's centre is the mean energy of the middle 80% of its filled states, over all its element's atoms, and its marks are the means around their 10% and 90% points. Its count includes its share of the bonds, so a formally empty shell has one too.", "Energies are from the Fermi level, and states are counted down to −12 eV, or −17 for Ge 4s and Ge 4p. A shell may have gaps between its marks, so its centre is a mean and needn't be a level. Weight in a distant band can pull a mark far out, and the centre too.", "Densities of states are of both spins, and are converged to about 5%, except beside narrow peaks and in dips. Those at the Fermi level are averaged over about 0.1 eV, so beside a steep edge they take in its tail.", "The rest of the states lies in shells that aren't named, such as most elements' outer s, or in no orbital, as between the atoms. Most metals' empty p shells aren't projected on, so their neighbours' counts and shares take in part of that weight.", "These states are calculated without spin–orbit coupling, which would split Au 5d."], "structure": {"cell": {"a": 9.792, "b": 5.163, "c": 5.904, "beta": 106.26}, "sites": [["Ag", "8f", 0.2318, -0.0024, 0.1127], ["Au", "4e", 0, 0.7588, 0.25], ["Ge", "4e", 0, 0.2603, 0.25]], "relaxed_in": "r²SCAN", "starting_structure": "a calculated one from the Alexandria database"}, "values": {"filled_shells": {"Ag 4d": {"electrons_per_atom": 9.8, "centre_eV": -4.81, "lower_mark_eV": -6.2, "upper_mark_eV": -3.5}, "Au 5d": {"electrons_per_atom": 9.7, "centre_eV": -4.88, "lower_mark_eV": -6.3, "upper_mark_eV": -3.2}, "Ge 4s": {"electrons_per_atom": 1.7, "centre_eV": -8.47, "lower_mark_eV": -10.6, "upper_mark_eV": -2.1}, "Ge 4p": {"electrons_per_atom": 3.0, "centre_eV": -3.67, "lower_mark_eV": -6.7, "upper_mark_eV": -0.5}}, "states_at_the_fermi_level_per_eV_per_atom": 0.3, "mean_states_per_eV_per_atom_in_ranges_from_the_fermi_level": {"−1.5 to 0 eV": 0.32, "−0.3 to 0 eV": 0.33, "0 to 0.3 eV": 0.26, "0 to 1.5 eV": 0.3}, "shares_at_the_fermi_level_percent": {"Ge 4p": 43, "Ag 4d": 8, "Au 5d": 8, "Ge 4s": 6, "the rest": 35}, "states_at_the_fermi_level_per_eV_per_atom_of_its_element": {"Ag 4d": 0.051, "Au 5d": 0.091, "Ge 4s": 0.068, "Ge 4p": 0.52}}, "ground_state": {"method": "r²SCAN", "program": "our DFT code", "energy_above_hull_meV_per_atom": 137, "magnetic_order": "none"}, "notes_on_the_results": {"notes": ["Within 1.5 eV of the Fermi level the density of states, per eV and atom and averaged over about 0.1 eV, is highest (0.39) at +0.85 eV. Within 1.5 eV of the Fermi level it is lowest (0.23) at +0.40 eV."]}, "run_times": {"this_property": ["Our DFT code, r²SCAN single point with density of states (8 atoms, 384 k-points, 2,700-point k-mesh for the density of states): 70 s on 16 vCPUs (Intel Xeon)."]}}